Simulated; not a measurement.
{"formula": "Mg2CuAgAs2", "space_group": "Pm", "property": "electric field gradients and quadrupole couplings", "method": {"name": "r²SCAN", "program": "dft", "known_error": "In our tests on 74 crystals, 83 quadrupole couplings of various elements lay typically 10% from the measured ones, and within 25% four times in five, though small ones can be far off."}, "notes": ["The gradients are for atoms at rest. Vzz is the tensor's principal value of largest size. A coupling is the size of eQVzz/h, for the isotope's tabulated quadrupole moment Q (Stone, IAEA, INDC(NDS)-0833, 2021). A site's number counts its element's sites in the structure's order."], "caution": "Some of these results are doubtful; see the notes after them.", "structure": {"cell": {"a": 7.507, "b": 4.221, "c": 14.158, "beta": 98.33}, "sites": [["Mg", "1a", 0, 0, 0], ["Mg", "1a", 0.2364, 0, 0.7431], ["Mg", "1a", 0.4697, 0, 0.4964], ["Mg", "1a", 0.7334, 0, 0.2419], ["Mg", "1b", -0.0124, 0.5, 0.5014], ["Mg", "1b", 0.2305, 0.5, 0.2376], ["Mg", "1b", 0.5041, 0.5, -0.0028], ["Mg", "1b", 0.777, 0.5, 0.7595], ["Cu", "1a", 0.1653, 0, 0.5608], ["Cu", "1a", 0.688, 0, 0.0571], ["Cu", "1a", 0.9483, 0, 0.8181], ["Cu", "1b", 0.1883, 0.5, 0.0537], ["Ag", "1a", 0.4193, 0, 0.306], ["Ag", "1b", 0.4416, 0.5, 0.8066], ["Ag", "1b", 0.6716, 0.5, 0.5693], ["Ag", "1b", 0.9255, 0.5, 0.3099], ["As", "1a", 0.1136, 0, 0.3818], ["As", "1a", 0.3675, 0, 0.1121], ["As", "1a", 0.6456, 0, 0.878], ["As", "1a", 0.881, 0, 0.6356], ["As", "1b", 0.1213, 0.5, 0.8769], ["As", "1b", 0.3399, 0.5, 0.6166], ["As", "1b", 0.6127, 0.5, 0.3752], ["As", "1b", 0.869, 0.5, 0.1157]], "relaxed_in": "r²SCAN", "starting_structure": "a calculated one from the Open Quantum Materials Database"}, "values": {"sites": {"Mg1": {"Vzz_1e21_V_per_m2": 0.07, "asymmetry": 0.15, "isotope": "25Mg", "quadrupole_coupling_size_MHz": 0.351, "highest_NQR_line_MHz": 0.105}, "Mg2": {"Vzz_1e21_V_per_m2": -0.26, "asymmetry": 0.16, "isotope": "25Mg", "quadrupole_coupling_size_MHz": 1.23, "highest_NQR_line_MHz": 0.368}, "Mg3": {"Vzz_1e21_V_per_m2": -0.3, "asymmetry": 0.39, "isotope": "25Mg", "quadrupole_coupling_size_MHz": 1.46, "highest_NQR_line_MHz": 0.425}, "Mg4": {"Vzz_1e21_V_per_m2": 0.22, "asymmetry": 0.77, "isotope": "25Mg", "quadrupole_coupling_size_MHz": 1.08, "highest_NQR_line_MHz": 0.296}, "Mg5": {"Vzz_1e21_V_per_m2": -0.12, "asymmetry": 0.82, "isotope": "25Mg", "quadrupole_coupling_size_MHz": 0.583, "highest_NQR_line_MHz": 0.159}, "Mg6": {"Vzz_1e21_V_per_m2": -0.2, "asymmetry": 0.63, "isotope": "25Mg", "quadrupole_coupling_size_MHz": 0.941, "highest_NQR_line_MHz": 0.265}, "Mg7": {"Vzz_1e21_V_per_m2": 0.25, "asymmetry": 0.49, "isotope": "25Mg", "quadrupole_coupling_size_MHz": 1.19, "highest_NQR_line_MHz": 0.341}, "Mg8": {"Vzz_1e21_V_per_m2": -0.47, "asymmetry": 0.27, "isotope": "25Mg", "quadrupole_coupling_size_MHz": 2.27, "highest_NQR_line_MHz": 0.671}, "Cu1": {"Vzz_1e21_V_per_m2": -0.99, "asymmetry": 0.46, "Vzz_axis": "at 40° to its shortest bond (to As)", "isotope": "63Cu", "quadrupole_coupling_size_MHz": 5.29, "highest_NQR_line_MHz": 2.73}, "Cu2": {"Vzz_1e21_V_per_m2": -1.64, "asymmetry": 0.57, "Vzz_axis": "along its bonds to As and Mg", "isotope": "63Cu", "quadrupole_coupling_size_MHz": 8.71, "highest_NQR_line_MHz": 4.59}, "Cu3": {"Vzz_1e21_V_per_m2": 0.36, "asymmetry": 0.25, "Vzz_axis": "at 88° to its shortest bond (to As)", "isotope": "63Cu", "quadrupole_coupling_size_MHz": 1.91, "highest_NQR_line_MHz": 0.964}, "Cu4": {"Vzz_1e21_V_per_m2": -2.24, "asymmetry": 0.64, "Vzz_axis": "towards a neighbouring As", "isotope": "63Cu", "quadrupole_coupling_size_MHz": 11.9, "highest_NQR_line_MHz": 6.36}, "Ag1": {"Vzz_1e21_V_per_m2": 1.19, "asymmetry": 0.1}, "Ag2": {"Vzz_1e21_V_per_m2": -2.92, "asymmetry": 0.09}, "Ag3": {"Vzz_1e21_V_per_m2": -3.19, "asymmetry": 0.0}, "Ag4": {"Vzz_1e21_V_per_m2": 1.91, "asymmetry": 0.82}, "As1": {"Vzz_1e21_V_per_m2": 2.19, "asymmetry": 0.82, "isotope": "75As", "quadrupole_coupling_size_MHz": 16.5, "highest_NQR_line_MHz": 9.1}, "As2": {"Vzz_1e21_V_per_m2": 1.23, "asymmetry": 0.57, "isotope": "75As", "quadrupole_coupling_size_MHz": 9.23, "highest_NQR_line_MHz": 4.86}, "As3": {"Vzz_1e21_V_per_m2": 1.83, "asymmetry": 0.02, "isotope": "75As", "quadrupole_coupling_size_MHz": 13.7, "highest_NQR_line_MHz": 6.86}, "As4": {"Vzz_1e21_V_per_m2": 2.15, "asymmetry": 0.28, "isotope": "75As", "quadrupole_coupling_size_MHz": 16.1, "highest_NQR_line_MHz": 8.18}, "As5": {"Vzz_1e21_V_per_m2": -2.31, "asymmetry": 0.23, "isotope": "75As", "quadrupole_coupling_size_MHz": 17.4, "highest_NQR_line_MHz": 8.78}, "As6": {"Vzz_1e21_V_per_m2": -1.51, "asymmetry": 0.68, "isotope": "75As", "quadrupole_coupling_size_MHz": 11.4, "highest_NQR_line_MHz": 6.12}, "As7": {"Vzz_1e21_V_per_m2": 3.16, "asymmetry": 0.25, "isotope": "75As", "quadrupole_coupling_size_MHz": 23.8, "highest_NQR_line_MHz": 12.0}, "As8": {"Vzz_1e21_V_per_m2": 1.46, "asymmetry": 0.03, "isotope": "75As", "quadrupole_coupling_size_MHz": 10.9, "highest_NQR_line_MHz": 5.47}}}, "ground_state": {"method": "r²SCAN", "program": "dft", "energy_above_hull_meV_per_atom": 128, "magnetic_order": "none"}, "notes_on_the_results": {"notes": ["By Löwdin's projections, Cu1's d orbitals hold 9.80 electrons, and dxy + dx²−y² − (dxz + dyz)/2 − dz² is 0.00, with z along the axis of Vzz; Cu2's d orbitals hold 9.81 electrons, and dxy + dx²−y² − (dxz + dyz)/2 − dz² is 0.00, with z along the axis of Vzz; Cu4's d orbitals hold 9.81 electrons, and dxy + dx²−y² − (dxz + dyz)/2 − dz² is 0.00, with z along the axis of Vzz. These counts move charge from anions to cations, so they compare only between sites with like neighbours, and to about 0.03 electron. A positive imbalance makes Vzz more positive, but uneven p orbitals, which aren't counted, often outweigh it.", "At Mg1, Mg2, Mg3, Mg4, Mg5, Mg6, Mg7, Mg8, Ag1, Ag2, Ag3, Ag4, As1, As2, As3, As4, As5, As6, As7 and As8, a coarser mesh of k-points may change the gradient by up to a quarter, or by 0.04 × 10²¹ V/m² where it is small.", "Where the asymmetry is near 1, Vzz's sign and axis say little.", "The remaining notes are on the crystal's structure and ground state.", "The ground state's bands, in r²SCAN, touch or overlap only slightly, and that functional can close a real gap."]}, "run_times": {"this_property": ["r²SCAN single point with electric field gradients, 2 runs (24 atoms): 37 s (216 k-points) and 61 s (448 k-points) on 16 vCPUs (AMD EPYC).", "r²SCAN single point (24 atoms, 216 k-points): 2.4 min on 16 vCPUs (Intel Xeon).", "Together these used 64 vCPU-minutes."]}}